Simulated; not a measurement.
{"material": "amorphous SiO₂/largely crystalline HfO₂ with an oxide layer of 50% Mo and 50% Ti", "family": "dipole layers between amorphous silica and largely crystalline hafnia", "design": {"dopant": "Mo", "codopant": "Ti", "share": 50}, "added_cations_1e14_per_cm2": {"Mo": 3.63, "Ti": 3.63}, "method": "Learned potentials made this structure. NEP89 quenched the two films, and PET-MAD relaxed them, and then, with every mass set to 25 u, melted the middle of the stack at 5000 K, held it at 3200 K for 4.5 ps, cooled it to 1400 K in 9 ps and then to 100 K, and relaxed it. r²SCAN at 500 eV (PAW, Γ point, dipole correction) then relaxed it for up to 12 steps, towards 0.12 eV/Å. Atoms tagged 0 stayed where the potentials put them, and those tagged 2 moved as one body. The undoped stacks' and crystalline oxides' values were calculated beforehand in the DFT code, with the same PAW files. A threshold shift is the vacuum step of a blank, which is the same stack with a layer of HfO₂, less this stack's.", "check_against_measurements": "This method missed its check: for six elements, differences between mean shifts were 0.32 V off, where 0.25 was allowed and predicting no change gives 0.44. That supports a large change's direction, and not its size. The other quantities are unchecked. No measured shift was compared for Mo. Measured with Ti alone, in other stacks: about +0.25 V for 1 nm of its oxide (Maeng et al., Applied Physics Letters 96, 082905, 2010).", "limits": "There is no silicon channel, gate metal or fixed charge, and the layer was put at the interface by hand. The potentials have no explicit long-range electrostatics. PET-MAD's energies favour large dipoles more than r²SCAN's do, so it probably exaggerates differences between layers. The slab's free faces can set its gap. The melt's height is fixed by an assumed volume for each oxide, which the added thickness mostly repeats.", "note": "This is one small glass. Its step scatters from glass to glass by 0.6 to 1.2 V, depending on the layer, so only the mean of many is a prediction. A state's shares are as the DFT code divides it among the atoms, and another division would give other shares.", "zero_of_the_shifts": "The blank only adds HfO₂ to HfO₂, which should shift nothing, yet its vacuum step lies 0.26 ± 0.05 V from that of the stack with no layer, for an unknown cause. So the zero of these shifts is unsure by about that much, and those from the blank were mostly more negative than the measured ones.", "threshold_shift_of_all_cells_V": {"mean": -0.268, "standard_error": 0.067, "cells": 127, "mean_from_the_stack_with_no_layer": -0.002}, "r2SCAN": {"vacuum_step_hafnia_less_silica_eV": -1.043, "slab_gap_eV": 1.808, "highest_filled_state_shares": {"Si": 0.0, "O": 0.95, "Hf": 0.05, "Ti": 0.0, "Mo": 0.0}, "lowest_empty_state_shares": {"Si": 0.01, "O": 0.37, "Hf": 0.0, "Ti": 0.0, "Mo": 0.61}, "threshold_shift_V": -1.099, "largest_force_left_eV_per_angstrom": 0.108, "dopants": {"Mo": {"effective_coordination_number": 3.98, "oxygen_bond_angstrom": 1.788, "share_of_its_oxygens_on_Si": 0.19, "share_of_its_oxygens_on_Hf": 0.38}, "Ti": {"effective_coordination_number": 4.52, "oxygen_bond_angstrom": 1.892, "share_of_its_oxygens_on_Si": 0.27, "share_of_its_oxygens_on_Hf": 0.6}}, "Si_O_Si_bridges": 44, "oxygens_on_one_Si": 8, "O_O_bonds": 0}, "structure_from_the_learned_potentials": {"cell_angstrom": [10.5, 10.5, 30.0], "elements": "Si Si O O O Si O Si Si O O Si O O Si O O O O O O Si O O Si Si Si Si O O O Si O O O O Si O Si O O O O O Si O O O Si O O Si O Si O O Si O O O Si O Si O O O O O Si O Si O Hf O Hf O O O O O O O O O Hf Hf Hf Hf O O O O O O O Hf Hf Hf O O O O O Hf Hf O O O O Hf O Hf O O O Hf O Hf Hf O Hf O O Hf O O O O Hf Hf Hf O Hf O O O O O Hf O Hf O O O O O O O Ti O Mo O O O Mo Mo O O O O O O Mo O O Ti O O O Ti O Ti", "tags": "1101001110111000010010110100001001100010000000110111110001011111001110111111111111212121212221121122212222212222121221221212122121211121211112221111111111111111111111111111", "positions_angstrom": [[8.688, 5.055, 13.483], [5.739, 7.546, 9.668], [6.332, 1.3, 5.35], [2.584, 5.399, 12.758], [5.314, 8.679, 8.558], [4.929, 1.329, 6.204], [4.319, 1.612, 11.847], [7.649, 3.64, 10.717], [1.77, 9.227, 13.486], [9.841, 3.925, 7.078], [6.034, 3.614, 11.104], [8.907, 1.076, 11.783], [10.025, 4.408, 14.181], [1.359, 10.039, 5.597], [8.41, 9.022, 7.544], [3.289, 8.158, 5.777], [5.456, 6.79, 6.574], [8.344, 4.487, 11.946], [3.045, 9.826, 7.79], [9.927, 9.384, 7.116], [4.512, 6.621, 10.177], [8.284, 3.799, 7.539], [2.243, 1.348, 10.311], [2.502, 4.29, 17.276], [10.483, 0.13, 6.242], [10.074, 7.227, 12.254], [7.74, 1.018, 6.125], [6.879, 6.454, 7.268], [4.402, 2.863, 6.284], [0.426, 1.409, 7.112], [10.404, 1.223, 11.229], [3.821, 6.833, 6.556], [3.861, 0.31, 5.514], [4.431, 3.721, 13.298], [7.54, 4.835, 14.594], [8.003, 7.577, 6.94], [0.567, 2.962, 7.504], [3.082, 6.84, 8.035], [0.944, 2.265, 10.53], [7.867, 2.301, 7.111], [8.279, 9.181, 9.137], [9.19, 0.723, 5.371], [6.716, 6.516, 8.887], [3.444, 5.372, 5.93], [4.472, 10.071, 8.563], [1.948, 3.514, 6.929], [8.825, 1.366, 13.408], [4.182, 10.227, 10.15], [2.856, 9.693, 6.16], [9.017, 6.67, 13.358], [8.031, 2.081, 10.904], [3.471, 5.81, 9.219], [6.569, 8.222, 10.882], [3.204, 4.517, 13.974], [8.104, 3.951, 9.131], [0.556, 2.949, 9.122], [3.469, 4.04, 6.88], [0.614, 8.356, 12.749], [7.447, 10.14, 6.907], [7.687, 2.239, 15.83], [5.272, 2.807, 12.311], [9.636, 4.235, 16.967], [1.599, 5.027, 11.55], [2.011, 8.842, 16.993], [3.98, 4.497, 8.385], [5.157, 0.792, 7.738], [2.245, 5.353, 10.115], [8.25, 10.115, 11.631], [3.295, 0.545, 11.228], [7.414, 4.981, 6.843], [8.067, 8.828, 10.681], [9.222, 7.791, 11.023], [7.78, 6.611, 20.465], [2.428, 7.998, 20.933], [7.734, 1.447, 20.462], [8.005, 5.433, 18.719], [3.798, 6.907, 17.008], [6.036, 5.414, 20.576], [9.584, 0.219, 20.649], [2.808, 8.298, 14.296], [1.111, 6.18, 15.704], [9.468, 2.717, 20.907], [2.47, 9.664, 24.641], [6.009, 7.95, 20.94], [2.468, 2.98, 23.115], [2.42, 4.103, 19.34], [5.967, 8.229, 23.121], [9.427, 9.298, 19.227], [4.218, 6.826, 22.635], [6.372, 2.074, 13.29], [9.469, 9.66, 24.646], [7.718, 9.348, 22.828], [2.467, 1.604, 24.588], [9.424, 7.996, 20.971], [2.497, 5.51, 20.822], [4.22, 0.315, 24.213], [2.318, 9.097, 19.115], [7.796, 4.996, 16.603], [2.468, 6.854, 24.591], [0.718, 9.347, 22.825], [0.721, 6.827, 22.634], [7.75, 8.073, 19.047], [0.718, 4.098, 22.823], [5.968, 2.981, 23.116], [7.719, 0.313, 24.214], [2.466, 4.412, 24.642], [7.716, 6.828, 22.635], [9.439, 5.425, 20.811], [4.217, 1.576, 22.632], [7.719, 5.564, 24.214], [0.721, 1.576, 22.63], [9.468, 2.98, 23.115], [0.752, 2.769, 19.04], [5.97, 4.409, 24.645], [6.002, 2.748, 20.981], [4.218, 5.564, 24.216], [7.72, 1.576, 22.631], [6.09, 9.292, 19.245], [0.719, 5.563, 24.213], [9.469, 6.851, 24.588], [0.786, 1.375, 20.428], [4.219, 4.098, 22.827], [7.753, 0.077, 18.936], [9.468, 8.23, 23.119], [4.222, 8.337, 19.17], [4.221, 9.35, 22.824], [9.468, 1.6, 24.584], [7.982, 6.998, 16.3], [2.469, 8.23, 23.118], [4.287, 1.462, 20.501], [0.719, 0.315, 24.211], [5.972, 4.565, 17.356], [4.218, 6.721, 20.501], [4.323, 2.976, 19.17], [5.968, 9.658, 24.65], [2.617, 0.229, 20.322], [9.469, 4.41, 24.643], [2.476, 2.696, 20.982], [9.542, 4.074, 19.234], [0.123, 1.479, 16.402], [0.685, 6.596, 20.568], [5.969, 1.598, 24.583], [7.719, 4.098, 22.825], [5.966, 6.849, 24.59], [0.302, 5.938, 11.653], [7.866, 9.928, 14.98], [2.754, 0.718, 16.335], [7.592, 2.96, 19.074], [2.527, 7.38, 15.877], [4.746, 0.492, 18.346], [7.024, 8.415, 15.742], [5.576, 0.536, 15.317], [0.927, 10.032, 14.674], [5.91, 0.223, 20.688], [7.35, 1.195, 14.563], [0.618, 10.367, 16.504], [9.682, 9.44, 16.978], [0.715, 5.266, 19.051], [2.559, 10.162, 12.389], [0.612, 8.007, 19.115], [3.824, 5.486, 15.101], [4.175, 5.378, 18.952], [4.417, 1.107, 16.626], [2.031, 3.643, 14.679], [6.063, 8.951, 17.107], [5.947, 4.034, 19.339], [5.943, 7.849, 14.599], [1.216, 3.456, 11.586], [4.506, 2.793, 16.421], [4.1, 5.069, 16.955], [0.765, 0.028, 18.625], [0.646, 4.446, 15.636]]}, "structure_after_r2SCAN": {"cell_angstrom": [10.5, 10.5, 30.0], "elements": "Si Si O O O Si O Si Si O O Si O O Si O O O O O O Si O O Si Si Si Si O O O Si O O O O Si O Si O O O O O Si O O O Si O O Si O Si O O Si O O O Si O Si O O O O O Si O Si O Hf O Hf O O O O O O O O O Hf Hf Hf Hf O O O O O O O Hf Hf Hf O O O O O Hf Hf O O O O Hf O Hf O O O Hf O Hf Hf O Hf O O Hf O O O O Hf Hf Hf O Hf O O O O O Hf O Hf O O O O O O O Ti O Mo O O O Mo Mo O O O O O O Mo O O Ti O O O Ti O Ti", "tags": "1101001110111000010010110100001001100010000000110111110001011111001110111111111111212121212221121122212222212222121221221212122121211121211112221111111111111111111111111111", "positions_angstrom": [[8.826, 5.108, 13.4], [5.738, 7.547, 9.67], [6.332, 1.3, 5.35], [2.643, 5.43, 12.642], [5.314, 8.679, 8.558], [4.929, 1.329, 6.204], [4.628, 1.477, 11.979], [7.76, 3.653, 10.702], [1.863, 9.297, 13.337], [9.841, 3.925, 7.078], [6.154, 3.552, 11.031], [9.115, 1.055, 11.687], [10.204, 4.473, 14.025], [1.359, 10.039, 5.597], [8.41, 9.022, 7.544], [3.289, 8.158, 5.777], [5.456, 6.79, 6.574], [8.431, 4.574, 11.88], [3.045, 9.826, 7.79], [9.927, 9.384, 7.116], [4.509, 6.616, 10.173], [8.284, 3.799, 7.539], [2.519, 1.684, 10.402], [2.872, 4.432, 17.082], [10.483, 0.13, 6.242], [10.121, 7.319, 12.206], [7.74, 1.018, 6.125], [6.879, 6.454, 7.268], [4.402, 2.863, 6.284], [0.426, 1.409, 7.112], [10.606, 1.095, 11.085], [3.821, 6.833, 6.556], [3.861, 0.31, 5.514], [4.538, 3.776, 13.131], [7.713, 4.844, 14.526], [8.003, 7.577, 6.94], [0.567, 2.962, 7.504], [3.082, 6.84, 8.035], [1.04, 2.315, 10.52], [7.867, 2.301, 7.111], [8.279, 9.181, 9.137], [9.19, 0.723, 5.371], [6.716, 6.516, 8.887], [3.444, 5.372, 5.93], [4.472, 10.071, 8.563], [1.948, 3.514, 6.929], [9.113, 1.396, 13.296], [4.22, 10.285, 10.126], [2.856, 9.693, 6.16], [9.119, 6.736, 13.342], [8.278, 2.14, 10.882], [3.472, 5.806, 9.212], [6.554, 8.254, 10.881], [3.351, 4.594, 13.831], [8.104, 3.951, 9.131], [0.556, 2.949, 9.122], [3.469, 4.04, 6.88], [0.632, 8.492, 12.645], [7.447, 10.14, 6.907], [8.047, 2.114, 15.788], [5.466, 2.806, 12.303], [9.922, 4.332, 16.812], [1.586, 5.057, 11.502], [2.285, 8.996, 16.721], [3.98, 4.497, 8.385], [5.157, 0.792, 7.738], [2.229, 5.301, 10.052], [8.295, 10.17, 11.581], [3.457, 0.661, 11.234], [7.414, 4.981, 6.843], [8.052, 8.855, 10.676], [9.19, 7.808, 11.008], [8.144, 6.85, 20.225], [2.792, 8.236, 20.654], [8.087, 1.68, 20.189], [8.378, 5.68, 18.51], [4.044, 7.054, 16.798], [6.393, 5.652, 20.347], [9.95, 0.46, 20.344], [2.908, 8.307, 14.05], [1.304, 6.24, 15.552], [9.821, 2.943, 20.66], [2.838, 9.904, 24.376], [6.373, 8.188, 20.675], [2.836, 3.22, 22.851], [2.771, 4.323, 19.132], [6.335, 8.469, 22.856], [9.766, 9.52, 18.948], [4.586, 7.066, 22.37], [6.671, 2.316, 13.306], [9.837, 9.9, 24.381], [8.086, 9.588, 22.564], [2.835, 1.844, 24.323], [9.782, 8.236, 20.704], [2.853, 5.748, 20.589], [4.588, 0.555, 23.948], [2.692, 9.31, 18.825], [8.1, 5.139, 16.492], [2.836, 7.095, 24.326], [1.086, 9.588, 22.56], [1.089, 7.067, 22.369], [8.11, 8.301, 18.786], [1.086, 4.338, 22.558], [6.336, 3.221, 22.851], [8.087, 0.554, 23.949], [2.834, 4.653, 24.377], [8.084, 7.068, 22.37], [9.808, 5.664, 20.592], [4.585, 1.817, 22.367], [8.087, 5.804, 23.949], [1.089, 1.816, 22.365], [9.836, 3.22, 22.85], [1.106, 2.989, 18.811], [6.338, 4.649, 24.38], [6.349, 2.982, 20.724], [4.586, 5.804, 23.951], [8.088, 1.816, 22.366], [6.446, 9.507, 18.985], [1.087, 5.804, 23.948], [9.837, 7.091, 24.323], [1.154, 1.592, 20.185], [4.587, 4.338, 22.562], [8.084, 0.308, 18.678], [9.836, 8.47, 22.855], [4.582, 8.529, 18.898], [4.589, 9.59, 22.559], [9.836, 1.84, 24.319], [8.28, 7.119, 16.079], [2.837, 8.471, 22.853], [4.632, 1.662, 20.257], [1.087, 0.555, 23.947], [6.278, 4.739, 17.17], [4.574, 6.948, 20.25], [4.667, 3.151, 18.916], [6.336, 9.898, 24.385], [2.974, 0.448, 20.051], [9.837, 4.651, 24.378], [2.838, 2.919, 20.732], [9.906, 4.299, 19.037], [0.486, 1.752, 16.106], [1.043, 6.84, 20.31], [6.337, 1.838, 24.318], [8.087, 4.338, 22.561], [6.334, 7.09, 24.326], [0.365, 6.06, 11.584], [8.087, 9.895, 14.638], [3.048, 0.871, 16.084], [7.938, 3.203, 18.824], [2.716, 7.459, 15.68], [5.053, 0.654, 18.07], [7.239, 8.454, 15.484], [5.836, 0.56, 15.06], [1.138, 10.186, 14.509], [6.259, 0.454, 20.42], [7.634, 1.228, 14.431], [0.918, 10.625, 16.317], [9.946, 9.735, 16.762], [1.077, 5.496, 18.808], [2.614, 10.247, 12.258], [0.966, 8.259, 18.86], [4.007, 5.618, 14.886], [4.535, 5.56, 18.743], [4.718, 1.233, 16.354], [2.238, 3.681, 14.566], [6.365, 9.069, 16.875], [6.249, 4.244, 19.145], [6.103, 7.802, 14.439], [1.07, 3.524, 11.592], [4.869, 2.913, 16.145], [4.416, 5.241, 16.724], [1.177, 0.277, 18.324], [0.839, 4.499, 15.465]]}, "run_times": ["melt and quench of 2 cells with the learned potential PET-MAD, 64 runs (172 atoms): 2,129 to 6,232 s each on 4 vCPUs (AMD EPYC, Intel Xeon).", "r²SCAN relaxation, 128 runs (172 atoms): 163 to 1,168 s each on 16 vCPUs (AMD EPYC, Intel Xeon).", "HSE06 single point, 4 runs (172 atoms): 788 to 1,011 s each on 16 vCPUs (AMD EPYC)."]}